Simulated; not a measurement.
{"formula": "Sr2YInS5", "space_group": "Cmc2_1", "property": "Bader charges", "method": {"name": "r²SCAN, with Bader's analysis of the density", "program": "our DFT code", "known_error": "In our tests on over 100 crystals, our DFT code's and VASP's mean charges of an element differed by 0.01 e in the median, and by about 0.3 e at most, in perchlorates, where our DFT code's match a calculation with all the electrons."}, "notes": ["Sites are numbered by element in the order of the structure's list, and are given only where an element's atoms differ by 0.05 e or more.", "A Bader charge is not an oxidation state: in a salt it's usually smaller, and in an alloy it also counts how the atoms share the space.", "Our own script averages the atoms' charges, and gives any maximum of the density on a bond between two like atoms of a non-metal or metalloid to those atoms.", "The remaining notes are on the crystal's structure and ground state.", "The gap in r²SCAN is typically 20 to 30% too narrow, by our tests."], "values": {"mean_charges_e": {"Sr": 1.56, "Y": 2.02, "In": 1.34, "S": -1.3}, "charges_of_unlike_sites_e": {"S1": -1.06, "S2": -1.42, "S3": -1.4, "S4": -1.41, "S5": -1.2}, "mean_basin_volumes_Å3": {"Sr": 18.9, "Y": 14.5, "In": 17.1, "S": 30.2}}, "structure": {"cell": {"a": 4.039, "b": 17.176, "c": 12.698}, "sites": [["Sr", "4a", 0, 0.1121, 0], ["Sr", "4a", 0, 0.1388, 0.3823], ["Y", "4a", 0, 0.2134, 0.6734], ["In", "4a", 0, 0.4722, 0.2364], ["S", "4a", 0, 0.052, 0.6291], ["S", "4a", 0, 0.2846, 0.0284], ["S", "4a", 0, 0.3162, 0.3161], ["S", "4a", 0, 0.3691, 0.6879], ["S", "4a", 0, 0.4918, 0.9191]], "relaxed_in": "r²SCAN", "starting_structure": "a calculated one from the Alexandria database"}, "ground_state": {"method": "r²SCAN", "program": "our DFT code", "energy_above_hull_meV_per_atom": 14, "magnetic_order": "none"}, "run_times": {"this_property": ["Our DFT code, r²SCAN single point with Bader charges (18 atoms, 120 k-points): 12 s on 16 vCPUs (AMD EPYC)."]}}